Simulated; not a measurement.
{"formula": "La6SeS5", "space_group": "C2/m", "property": "electric field gradients and quadrupole couplings", "method": {"name": "r²SCAN+rVV10", "program": "dft", "known_error": "In our tests on 74 crystals, 83 quadrupole couplings of various elements lay typically 10% from the measured ones, and within 25% four times in five, though small ones can be far off."}, "notes": ["The gradients are for atoms at rest. Vzz is the tensor's principal value of largest size. A coupling is the size of eQVzz/h, for the isotope's tabulated quadrupole moment Q (Stone, IAEA, INDC(NDS)-0833, 2021). A site's number counts its element's sites in the structure's order."], "caution": "Some of these results are doubtful; see the notes after them.", "structure": {"cell": {"a": 7.23, "b": 12.52, "c": 7.232, "beta": 109.51}, "sites": [["La", "4i", 0.2549, 0, 0.7437], ["La", "8j", 0.2439, 0.3298, 0.7425], ["Se", "2a", 0, 0, 0], ["S", "2d", 0, 0.5, 0.5], ["S", "4g", 0, 0.3331, 0], ["S", "4h", 0, 0.1637, 0.5]], "relaxed_in": "r²SCAN+rVV10", "starting_structure": "a calculated one from the Alexandria database"}, "values": {"sites": {"La1": {"Vzz_1e21_V_per_m2": -0.43, "asymmetry": 0.29, "Vzz_axis": "along its bonds to S and Se", "isotope": "139La", "quadrupole_coupling_size_MHz": 2.15, "highest_NQR_line_MHz": 0.456}, "La2": {"Vzz_1e21_V_per_m2": -0.47, "asymmetry": 0.55, "Vzz_axis": "along its bonds to S and Se", "isotope": "139La", "quadrupole_coupling_size_MHz": 2.36, "highest_NQR_line_MHz": 0.491}, "Se": {"Vzz_1e21_V_per_m2": -0.33, "asymmetry": 0.1}, "S1": {"Vzz_1e21_V_per_m2": -0.76, "asymmetry": 0.14, "isotope": "33S", "quadrupole_coupling_size_MHz": 1.28, "highest_NQR_line_MHz": 0.643}, "S2": {"Vzz_1e21_V_per_m2": null}, "S3": {"Vzz_1e21_V_per_m2": 0.42, "asymmetry": 0.3, "isotope": "33S", "quadrupole_coupling_size_MHz": 0.712, "highest_NQR_line_MHz": 0.361}}}, "ground_state": {"method": "r²SCAN+rVV10", "program": "dft", "energy_above_hull_meV_per_atom": 4, "magnetic_order": "none"}, "notes_on_the_results": {"notes": ["In 10²¹ V/m², Vzz comes out as +0.09 (asymmetry 0.16) at S2. That isn't given as a value, since it changes much with the k-points.", "At Se, S1 and S3, a coarser mesh of k-points may change the gradient by up to a quarter, or by 0.04 × 10²¹ V/m² where it is small."]}, "run_times": {"this_property": ["r²SCAN+rVV10 single point with electric field gradients, 2 runs (12 atoms): 14 s (288 k-points) and 26 s (600 k-points) on 16 vCPUs (AMD EPYC)."]}}